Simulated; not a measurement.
{"formula": "Ti4IrAg", "space_group": "P4/mmm", "property": "surface energy and work function", "of": {"face": "(0 0 1)", "termination": "half a plane of Ag, with Ti at 1.96 Å beneath it as cut"}, "method": {"name": "r²SCAN on a slab", "program": "dft", "known_error": "In our r²SCAN tests, work functions were 0.2 eV too low on average and up to 0.7 (37 faces of 16 crystals), and five elements' mean surface energies within 21% of measurement; compounds' are untested."}, "notes": ["The surface stress is rough: in our test on one face of a metal, it went from 0.8 to 1.9 N/m with the mesh and the thickness.", "The cut leaves half of one plane on each side, and a face that ends in a whole plane can have very different values.", "The cut breaks 44.0 Ti–Ag (2.90 Å) and 11.0 Ag–Ag (3.02 Å) bonds per nm², for the two new faces together.", "The slab is bare and stoichiometric. A learned potential (PET-OMat) chose its cut and starting positions, from which r²SCAN relaxed it. A reconstruction may have been missed, and no other thickness was tried.", "The values leave out spin–orbit coupling."], "structure": {"cell": {"a": 3.016, "c": 10.746}, "sites": [["Ti", "2g", 0, 0, 0.3178], ["Ti", "2h", 0.5, 0.5, 0.1507], ["Ir", "1a", 0, 0, 0], ["Ag", "1d", 0.5, 0.5, 0.5]], "relaxed_in": "r²SCAN", "starting_structure": "a calculated one from the Open Quantum Materials Database", "slab": {"atoms": 12, "thickness_A": 10.7, "surface_cell": {"a": 3.02, "b": 6.03, "gamma": 90.0}}}, "values": {"surface_energy_J_per_m2": 1.53, "work_function_eV": 4.12, "tensile_surface_stress_averaged_over_directions_N_per_m": 2.1, "outer_atoms_move_out_from_slab_middle_A": {"Ag": -0.07}}, "ground_state": {"method": "r²SCAN", "program": "dft", "energy_above_hull_meV_per_atom": 30, "magnetic_order": "none"}, "notes_on_the_results": {"notes": ["Another cut of this face gives 1.47 J/m², as the mean of its two sides."]}, "run_times": {"this_property": ["The learned potential PET-OMat, first guess at the structure, which DFT may not use (6 atoms): 7 s on 4 vCPUs (AMD EPYC).", "The learned potential PET-OMat, screening and relaxations of candidate slabs, 3 runs (at most 112 atoms): from 46 s (1 face) to 3.3 min (14 faces) on 16 vCPUs, summing to 5.2 min.", "r²SCAN relaxation in a fixed cell (6 atoms, 144 k-points, cell with vacuum, 4 steps): 10 s on 4 vCPUs (AMD EPYC).", "r²SCAN relaxation in a fixed cell, 4 runs (cell with vacuum): from 10 s (12 atoms, 72 k-points, 5 steps) to 77 s (60 atoms, 24 k-points, 5 steps) on 16 vCPUs (AMD EPYC), summing to 3.3 min.", "r²SCAN single point, 5 runs: from 17 s (6 atoms, 2,268 k-points) to 42 s (6 atoms, 2,070 k-points) on 4 vCPUs, summing to 2.7 min.", "r²SCAN single point, 5 runs: from 16 s (12 atoms, 1,134 k-points) to 74 s (30 atoms, 108 k-points, cell with vacuum) on 16 vCPUs (AMD EPYC), summing to 3.3 min.", "Together these used 3.4 vCPU-hours.", "These runs were for 5 cuts of its faces together."]}}